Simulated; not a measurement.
{"formula": "MgFeVMo3O14", "space_group": "P2_1", "property": "altermagnetism and spin splitting", "method": {"name": "r²SCAN+U (U = 2.5 eV on Fe, 1 eV on V and 2.7 eV on Mo)", "program": "dft", "known_error": "Its classing of a given order agreed with a second analysis for all 137 antiferromagnets in our tests, and r²SCAN overstated the largest splitting by 40% in the one metal that we set against photoemission (Yang et al., arXiv:2405.12575)."}, "notes": ["These values belong to the calculated collinear order, which may well not be the real one, and another order would have others.", "The remaining notes are on the crystal's structure and ground state.", "In our tests on oxides, the gap in r²SCAN with a U missed measured ones by 0.5 eV on average, and was about as often too wide as too narrow.", "r²SCAN+U can choose the wrong magnetic order, or give one to a crystal that really has none."], "caution": "Some of these results are doubtful; see the notes after them.", "structure": {"cell": {"a": 8.323, "b": 8.997, "c": 8.534, "beta": 112.7}, "sites": [["Mg", "2a", 0.25, 0.0021, 0.4305], ["Fe", "2a", 0.2361, 0.0052, 0.0573], ["V", "2a", 0.1171, 0.6456, 0.9025], ["Mo", "2a", 0.0461, 0.627, 0.365], ["Mo", "2a", 0.3853, 0.3629, 0.6004], ["Mo", "2a", 0.4478, 0.3864, 0.1384], ["O", "2a", 0.0565, 0.0961, 0.8541], ["O", "2a", 0.1023, 0.086, 0.5463], ["O", "2a", 0.0964, 0.0754, 0.1888], ["O", "2a", 0.1163, 0.8088, 0.4001], ["O", "2a", 0.1268, 0.8112, 0.0018], ["O", "2a", 0.1899, 0.667, 0.7548], ["O", "2a", 0.2355, 0.4971, 0.4439], ["O", "2a", 0.262, 0.5124, 0.0582], ["O", "2a", 0.3048, 0.3281, 0.7513], ["O", "2a", 0.3757, 0.2015, 0.1019], ["O", "2a", 0.3879, 0.1974, 0.4989], ["O", "2a", 0.3972, 0.9339, 0.2929], ["O", "2a", 0.4021, 0.9356, 0.951], ["O", "2a", 0.4537, 0.916, 0.6428]], "relaxed_in": "r²SCAN+U (U = 2.5 eV on Fe, 1 eV on V and 2.7 eV on Mo)", "starting_structure": "a calculated one from the Materials Project"}, "values": {"is_altermagnet": true, "largest_spin_moment_within_a_sphere_μB": 3.98, "wave_type": "d", "mean_splitting_in_the_top_1_eV_of_filled_states_eV": 0.009, "mean_splitting_in_the_bottom_1_eV_of_empty_states_eV": 0.004, "largest_splitting_in_those_filled_states_eV": 0.06, "is_clearly_below_other_sorts_of_order": false, "best_other_order_less_best_altermagnet_meV_per_magnetic_atom": -0.2}, "ground_state": {"method": "r²SCAN+U", "program": "dft", "energy_above_hull_meV_per_atom": 16, "magnetic_order": "antiferromagnetic"}, "notes_on_the_results": {"notes": ["In the calculated order, spins are opposed in all of the Fe–Fe pairs at 5.80 Å and in all at 6.62 Å. The real crystal's pattern can be another.", "It is an altermagnet, of d-wave type. No translation or inversion takes one spin's atoms to the other's, but a twofold screw rotation does. So the two spins' bands are split, with a sign that changes across two surfaces through Γ. Of the orders that were searched, the best that isn't an altermagnet lies within 0.5 meV per Fe of it, which is too close to rank. That compares the best order of each sort on the structure and k-points of the search's rougher runs, and so leaves out what each gains by relaxing. The two oppose about the same shares of the near pairs of spins, so a list of orders by those shares may show them as one. An order that alternates from cell to cell is no altermagnet. For each of the 7 distinct ways to double the cell, the one that is most like this order was also run, with no atom moved from this order's own relaxed structure. The lowest of those, which alternates across the (001) planes, lies within 0.5 meV per Fe of it, which is too close to rank. The energy that is given for the best other order counts the lowest of the doubled cells too.", "The splittings leave out spin–orbit coupling, and are between each band and the same band of the other spin at its k-point. A mean splitting is over a mesh of 251 k-points that is skewed to keep off the planes where symmetry allows no splitting. The largest splitting found in the top 1 eV of the filled states is 0.060 eV, between −0.99 and −0.93 eV from the valence top, at a point near k = (0.17, 0.33, −0.17). Bands are paired in order of energy, which understates a splitting where they cross. Here k is in the reciprocal axes of the conventional cell."]}, "run_times": {"this_property": ["r²SCAN+U single point with band energies (40 atoms, 72 k-points, bands at 125 k-points, spin-polarised): 3.9 min on 16 vCPUs (AMD EPYC).", "r²SCAN+U single point, 8 runs (spin-polarised): from 57 s to 2.3 min (both of those: 80 atoms, 24 k-points) on 16 vCPUs (AMD EPYC), summing to 14 min.", "Together these used 4.8 vCPU-hours."]}}